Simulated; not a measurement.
{"title": "On CuCl₂(001), one Cu atom takes 1 NH₂ in exchange for the surface's halide", "sort": "ligand exchange", "process": "A model of a step in thermal atomic layer etching. Materials and reagents are varied systematically, so this pair needn't be a known or workable etch.", "surface": "CuCl₂(001). The reacting atom is one of the top Cu atoms, chosen for its low coordination. It starts with 4 Cl as neighbours, of which no Cl is terminal.", "notation": "Each energy is that of its equation's right side less the left, so it's negative where energy is released. What isn't in square brackets is a gas.", "series": [{"series": "On chlorides, heavier halides and chlorinated surfaces, a metal atom takes 1 NH₂ in exchange for the surface's halide", "what_changes": "the surface", "here": "CuCl₂(001)"}, {"series": "On CuCl₂(001), one Cu atom takes 1 of an anionic ligand in exchange for the surface's halide", "what_changes": "the ligand", "here": "NH₂"}, {"series": "On CuCl₂(001), one Cu atom takes one NH₂ after another", "what_changes": "their number", "here": 1}], "method": {"slab": "The slab was cut from the crystal, at r²SCAN+rVV10's lattice, as a stoichiometric and nonpolar one whose ending the learned potential PET-MAD chose. Both its sides were relaxed in r²SCAN+rVV10 before its lowest atoms were held. Its ions start in high spin, all parallel. The searches for lower electronic states keep that order, and no Hubbard U is used. For this record DFT relaxed all but the 30 held atoms of the slab's 90 (Cu₃₀Cl₆₀), in a periodic cell of 13.04 by 13.04 Å at 101° (1.67 nm²) that is 27.5 Å high.", "dft": "Plane-wave PAW DFT in our DFT code, with a cutoff of 570 eV (around which the plane waves fade out), the Γ point alone, Gaussian smearing of 0.02 eV and a dipole correction. Each gas is one molecule in a box, at the same cutoff. Structures were converged on r²SCAN+rVV10's own forces, to 0.03 eV/Å unless a doubt says otherwise, by our optimiser, in which a learned potential only chooses the next point. Each energy is then a single point with a search for lower electronic states, magnetic ones included. The values in HSE06-D3(BJ), rev-vdW-DF2 and RPBE are such single points on r²SCAN+rVV10's structures, and not those methods' own minima or saddles. RPBE has no dispersion term, so can put a state that dispersion binds, as it does a large adsorbed molecule, far too high.", "search": "Each changed surface was searched with the potential PET-MAD-S 1.6, learned from r²SCAN without spin, with D3(BJ) added, in 144 to 480 relaxations from random starts, short hot dynamics, ligands placed anew and hops of anions. The lowest forms were then annealed and ranked again by a second learned potential, for further starts. Only forms in which every ligand is whole and bonded to the reacting atom, and no other metal atom has moved by over 1.6 Å, were counted. Those counts include a deeper search, from new starts and with more moves of anions, for the surface without its Cu atom and 2 Cl. The vacancy was also searched without the limit on moves, which gained 0.1 eV at most. Molecules' shapes and spins were searched with the learned potential OrbMol-v2. DFT relaxed the lowest one or few of each, and its own lowest is given. A lower form may exist.", "crystal": "The bulk crystal is CuCl₂ in the space group C2/m, relaxed in r²SCAN+rVV10, with a 7×7×4 mesh of k-points. It starts as a ferromagnet, and its largest moment in μB ends at 0.7 in HSE06-D3(BJ), 0.5 in RPBE, 0.5 in rev-vdW-DF2 and 0.6 in r²SCAN+rVV10."}, "known_errors": ["This sort missed our check against the temperatures at which chlorosilanes and TiCl₄ begin to etch fluoride powders, which tests only an order. Over 17 cases, the energy of an atom's whole removal from one flat face in r²SCAN+rVV10 put 28 of 38 like pairs (74%) in the measured order, where the mark was 75% and chance gives 50%. Those cases rest on seven slabs, and no other ligand or sort of surface was tested.", "A search with twice the effort and another seed led DFT to a form of one of the changed surfaces over 0.1 eV lower in 11 of 46 repeated cases (by up to 1.33 eV). Those repeats were made without any deeper search. On halides, slabs with 1.5 to 2.1 times the atoms changed 12 cases' energies by 0.076 eV on average (2.1% of their mean size), and by at most 0.22. VASP, on the same structures and where it found the same total moments, changed 26 cases' energies by 0.035 eV on average (1.3% of their mean size), and by at most 0.18. A finer k-mesh changed 24 cases' energies by 0.007 eV on average (0.2% of their mean size), and by at most 0.08.", "With two or more ligands on the atom, one search alone can miss a far lower form. ", "Molecules and crystals passed our check of the changes between like cases, against measured or tabulated enthalpies, which include the vibrations that these energies lack. r²SCAN+rVV10's mean errors, with their shares of the enthalpies' mean size, were 0.17 eV (5%) for 19 sublimations of halides, 0.10 eV (9%) for 13 gaseous dimers and adducts, 0.31 eV (33%) for 9 gas reactions that each exchange two to four F for Cl (half of it from InF₃ alone) and 0.33 eV (35%) for 4 reactions that form gaseous acetylacetonates. In the first two groups its values mostly lie above the enthalpies. On r²SCAN+rVV10's structures the four shares were 4, 8, 50 and 52% in HSE06-D3(BJ); 11, 10, 39 and 46% in rev-vdW-DF2; 43, 42, 41 and 53% in RPBE; 4, 5, 35 and 24% in ωB97M-V.", "Energies are electronic ones, extrapolated to no smearing, with no zero-point, thermal or entropy terms and no spin–orbit coupling. They hold for this slab and coverage, and the slab's size wasn't varied for this case.", "These are differences between minima. No barrier was calculated, nor any decomposition of the ligands, and each gas is the one written molecule, though some would condense or form larger ones."], "values": [{"quantity": "energy to take up the last ligand from its acid", "definition": "[the starting surface] + NH₃ → [the surface with 1 NH₂ on its Cu atom and 1 Cl fewer] + HCl", "eV": {"r²SCAN+rVV10": 0.53, "HSE06-D3(BJ)": 0.59, "rev-vdW-DF2": 0.44, "RPBE": 0.44}, "agreement": "The 3 methods with dispersion agree on the sign, and span 0.15 eV, or 28% of r²SCAN+rVV10's value. RPBE, without dispersion, has the same sign as r²SCAN+rVV10."}, {"quantity": "energy for the atom to leave with its ligands", "definition": "[the surface with 1 NH₂ on its Cu atom and 1 Cl fewer] → [the surface without its Cu atom and 2 Cl] + CuCl(NH₂)", "eV": {"r²SCAN+rVV10": 3.52, "HSE06-D3(BJ)": 3.66, "rev-vdW-DF2": 2.78, "RPBE": 1.29}, "agreement": "The 3 methods with dispersion agree on the sign, and span 0.88 eV, or 25% of r²SCAN+rVV10's value. RPBE, without dispersion, has the same sign as r²SCAN+rVV10."}, {"quantity": "energy for the atom to leave as its plain halide", "definition": "[the starting surface] → [the surface without its Cu atom and 2 Cl] + CuCl₂", "eV": {"r²SCAN+rVV10": 3.57, "HSE06-D3(BJ)": 3.71, "rev-vdW-DF2": 2.79, "RPBE": 1.26}, "agreement": "The 3 methods with dispersion agree on the sign, and span 0.92 eV, or 26% of r²SCAN+rVV10's value. RPBE, without dispersion, has the same sign as r²SCAN+rVV10."}, {"quantity": "energy of the whole removal from this site", "definition": "[the starting surface] + NH₃ → [the surface without its Cu atom and 2 Cl] + CuCl(NH₂) + HCl", "eV": {"r²SCAN+rVV10": 4.05, "HSE06-D3(BJ)": 4.25, "rev-vdW-DF2": 3.22, "RPBE": 1.73}, "agreement": "The 3 methods with dispersion agree on the sign, and span 1.03 eV, or 25% of r²SCAN+rVV10's value. RPBE, without dispersion, has the same sign as r²SCAN+rVV10."}, {"quantity": "energy of the whole removal from the bulk crystal", "definition": "[one Cu atom's share of the bulk crystal] + NH₃ → CuCl(NH₂) + HCl", "eV": {"r²SCAN+rVV10": 2.49, "HSE06-D3(BJ)": 2.65, "rev-vdW-DF2": 1.99, "RPBE": 1.0}, "agreement": "The 3 methods with dispersion agree on the sign, and span 0.66 eV, or 27% of r²SCAN+rVV10's value. RPBE, without dispersion, has the same sign as r²SCAN+rVV10."}], "notes": ["In 3 of the slabs the program warned of a lower magnetic state than the order that is kept.", "With 1 NH₂, 1 NH₂ lies under the surface, and no way there was calculated. So that state's energy isn't that of binding on top.", "In RPBE and rev-vdW-DF2 a slab has next to no gap where r²SCAN+rVV10 gives it one, so those values are less sure.", "HSE06-D3(BJ)'s values are less sure, since the program warned of the surface without its Cu atom and 2 Cl (lower energy magnetic state).", "rev-vdW-DF2's values are less sure, since the program warned of the starting surface, the surface with 1 NH₂ on its Cu atom and 1 Cl fewer, the surface without its Cu atom and 2 Cl and CuCl₂ (lower energy magnetic state, fractionally occupied shell).", "RPBE's values are less sure, since the program warned of the starting surface, the surface with 1 NH₂ on its Cu atom and 1 Cl fewer, the surface without its Cu atom and 2 Cl and CuCl₂ (lower energy magnetic state, changed orbitals)."], "states": {"about": "All of these are r²SCAN+rVV10's, unless a key names another method. An atom's number is its place in the cell, and a bonded neighbour is any atom within about 1.3 times the sum of the covalent radii. Atoms' moments are Hirshfeld's. A slab's gap and edges are those of the whole thin slab at its k-points, surface states and underside included, so they aren't the material's own. Where a molecule has no bound empty level, its LUMO is a state of its box. The dipole is the whole cell's, and is positive where its positive end is on top. Numbers differ from state to state. Positions are those of the reacting atom, its ligands and their bonded neighbours, or of the atoms around a vacancy, with the vacuum along +z.", "each": [{"state": "the starting surface", "formula": "Cu₃₀Cl₆₀", "bonded_neighbours_Å": {"Cu22": "Cl46 2.28, Cl54 2.28, Cl73 2.28, Cl81 2.28"}, "bonds_that_tie_it_to_the_surface_Å": {"Cu22": [2.28, 2.28, 2.28, 2.28]}, "bader_charges_e": {"Cu22": 1.01}, "moments_muB": {"cell": 30.0, "Cu22": 0.58, "sizes on the other Cu": "0.58 to 0.58"}, "gap_eV": {"r²SCAN+rVV10": 0.87, "HSE06-D3(BJ)": 2.53}, "band_edges_from_the_vacuum_eV": {"r²SCAN+rVV10": {"highest_filled": -7.12, "lowest_empty": -6.25}, "HSE06-D3(BJ)": {"highest_filled": -7.99, "lowest_empty": -5.46}}, "dipole_e_Å": 0.0, "positions_Å": "Cu22 5.84 7.99 13.11; Cl46 7.50 8.77 11.75; Cl54 5.40 6.21 11.75; Cl73 6.27 9.77 14.47; Cl81 4.18 7.21 14.47"}, {"state": "the surface with 1 NH₂ on its Cu atom and 1 Cl fewer", "formula": "Cu₃₀NH₂Cl₅₉", "other_starts_relaxed_by_dft_lie_higher_by_eV": [0.72, 0.72], "bonded_neighbours_Å": {"Cu22": "N90 1.95, Cl80 2.31, Cl72 2.31, Cl53 2.33"}, "bonds_that_tie_it_to_the_surface_Å": {"Cu22": [2.31, 2.31, 2.33]}, "ligands'_bonds_to_metal_atoms_Å": ["NH₂: N90–Cu18 1.95, N90–Cu22 1.95"], "rise_from_its_starting_place_Å": -0.01, "bader_charges_e": {"Cu22": 1.02, "N90": -1.12, "sum over the ligands": -0.36}, "moments_muB": {"cell": 30.0, "Cu22": 0.59, "N90": 0.24, "sizes on the other Cu": "0.57 to 0.59"}, "gap_eV": {"r²SCAN+rVV10": 0.44, "HSE06-D3(BJ)": 2.13}, "band_edges_from_the_vacuum_eV": {"r²SCAN+rVV10": {"highest_filled": -6.86, "lowest_empty": -6.41}, "HSE06-D3(BJ)": {"highest_filled": -7.75, "lowest_empty": -5.62}}, "dipole_e_Å": -0.16, "positions_Å": "Cu18 7.84 10.48 13.09; Cu22 5.89 8.10 13.10; Cl53 5.48 6.25 11.72; Cl72 6.16 9.86 14.56; Cl80 4.20 7.23 14.41; N90 7.22 9.00 12.00; H91 7.96 8.39 11.63; H92 6.76 9.37 11.17"}, {"state": "NH₃", "formula": "NH₃", "bonded_neighbours_Å": {"H1": "N2 1.01"}, "bader_charges_e": {"H1": 0.35, "N2": -1.05}}, {"state": "HCl", "formula": "HCl", "bonded_neighbours_Å": {"H1": "Cl2 1.28"}, "bader_charges_e": {"H1": 0.29, "Cl2": -0.29}}, {"state": "the surface without its Cu atom and 2 Cl", "formula": "Cu₂₉Cl₅₈", "other_starts_relaxed_by_dft_lie_higher_by_eV": [0.18, 0.59], "bonded_neighbours_Å": {"Cl53": "Cu24 2.13, Cu10 2.65", "Cl45": "Cu18 2.13, Cu6 2.65", "Cu24": "Cl53 2.13, Cl84 2.23, Cl61 2.26, Cl81 2.55", "Cu18": "Cl45 2.13, Cl69 2.23, Cl39 2.26, Cl70 2.55", "Cu10": "Cl54 2.27, Cl51 2.28, Cl62 2.29, Cl59 2.32, Cl53 2.65", "Cu6": "Cl54 2.27, Cl51 2.28, Cl46 2.29, Cl43 2.32, Cl45 2.65"}, "moments_muB": {"cell": 29.0, "sizes on the other Cu": "0.57 to 0.59"}, "gap_eV": {"r²SCAN+rVV10": 0.5, "HSE06-D3(BJ)": 2.05}, "dipole_e_Å": 0.07, "positions_Å": "Cu6 9.26 7.32 13.03; Cu10 7.19 4.78 13.03; Cu18 7.91 10.75 12.78; Cu24 3.55 5.42 12.78; Cl45 7.45 8.87 11.88; Cl53 5.30 6.25 11.88"}, {"state": "CuCl(NH₂)", "formula": "CuNH₂Cl", "bonded_neighbours_Å": {"Cu1": "N3 1.76, Cl2 2.04"}, "bader_charges_e": {"Cu1": 0.79, "Cl2": -0.56, "N3": -1.01}, "moments_muB": {"molecule": 1.0, "N3": 0.45, "Cu1": 0.39, "Cl2": 0.12}, "homo_lumo_gap_eV": {"r²SCAN+rVV10": 1.44, "HSE06-D3(BJ)": 2.95}, "positions_Å": "Cu1 8.63 8.31 8.31; Cl2 10.63 8.55 8.59; N3 6.90 8.11 8.06; H4 6.30 8.72 7.52; H5 6.34 7.34 8.42"}, {"state": "CuCl₂", "formula": "CuCl₂", "bonded_neighbours_Å": {"Cu1": "Cl2 2.03, Cl3 2.03"}, "bader_charges_e": {"Cu1": 0.87, "Cl3": -0.43}, "moments_muB": {"molecule": 1.0, "Cu1": 0.49, "Cl2": 0.26, "Cl3": 0.26}}]}, "run_times": ["r²SCAN+rVV10 relaxation in our DFT code, with the learned potential PET-MAD choosing the steps, 11 runs (87 to 92 atoms): 189 to 808 s each on 16 vCPUs (AMD EPYC, Intel Xeon).", "r²SCAN+rVV10 single point in our DFT code, with a search for lower electronic states, 11 runs (87 to 92 atoms): 120 to 631 s each on 16 vCPUs (AMD EPYC, Intel Xeon, Intel Xeon Platinum 8259CL).", "search for low forms with the learned potential PET-MAD and D3(BJ), 5 runs (87 to 92 atoms): 548 to 1,837 s each on 16 vCPUs (AMD EPYC, Intel Xeon).", "search for low forms with the learned potential PET-MAD and D3(BJ) (90 atoms): 885 s on 32 vCPUs (Intel Xeon).", "rev-vdW-DF2 single point in our DFT code, with a search for lower electronic states, 4 runs (87 to 92 atoms): 92 to 435 s each on 16 vCPUs (AMD EPYC, Intel Xeon).", "RPBE single point in our DFT code, with a search for lower electronic states, 4 runs (87 to 92 atoms): 75 to 113 s each on 16 vCPUs (AMD EPYC, Intel Xeon).", "HSE06-D3(BJ) single point in our DFT code, with a search for lower electronic states, 3 runs (87 to 90 atoms): 19 to 24 s each on one H200.", "anneals by molecular dynamics, and relaxations with a learned potential, and not DFT, 3 runs (87 to 92 atoms): 73 to 120 s each on one shared H100.", "HSE06-D3(BJ) single point in our DFT code, with a search for lower electronic states (92 atoms): 25 s on one H100.", "search for a molecule's low forms with the learned potential OrbMol-v2, 4 runs (2 to 5 atoms): 9 to 19 s each on 8 vCPUs (AMD EPYC).", "r²SCAN+rVV10 relaxation of a molecule in our DFT code, with the learned potential OrbMol-v2 choosing the steps, 4 runs (2 to 5 atoms): 13 to 203 s each on 16 vCPUs (AMD EPYC, Intel Xeon).", "r²SCAN+rVV10 single point of a molecule in our DFT code, with a search for lower electronic states, 4 runs (2 to 5 atoms): 37 to 87 s each on 8 vCPUs (AMD EPYC, Intel Xeon).", "rev-vdW-DF2 single point of a molecule in our DFT code, with a search for lower electronic states, 4 runs (2 to 5 atoms): 21 to 141 s each on 8 vCPUs (AMD EPYC, Intel Xeon).", "RPBE single point of a molecule in our DFT code, with a search for lower electronic states, 4 runs (2 to 5 atoms): 9 to 74 s each on 8 vCPUs (AMD EPYC, Intel Xeon).", "HSE06-D3(BJ) single point of a molecule in our DFT code, with a search for lower electronic states, 2 runs (2 to 4 atoms): 17 to 54 s each on 8 vCPUs (AMD EPYC, Intel Xeon).", "ωB97M-V single point of a molecule in our DFT code, with a search for lower electronic states, 2 runs (2 to 4 atoms): 60 to 191 s each on 8 vCPUs (AMD EPYC, Intel Xeon).", "HSE06-D3(BJ) single point of a molecule in our DFT code, with a search for lower electronic states (5 atoms): 15 s on one H100.", "ωB97M-V single point of a molecule in our DFT code, with a search for lower electronic states (5 atoms): 22 s on one H100.", "HSE06-D3(BJ) single point of a molecule in our DFT code, with a search for lower electronic states (3 atoms): 17 s on one H200.", "ωB97M-V single point of a molecule in our DFT code, with a search for lower electronic states (3 atoms): 19 s on one H200.", "r²SCAN+rVV10 single point of the bulk crystal in our DFT code, with a search for lower electronic states (3 atoms): 8 s on 16 vCPUs (AMD EPYC).", "rev-vdW-DF2 single point of the bulk crystal in our DFT code, with a search for lower electronic states (3 atoms): 7 s on 16 vCPUs (AMD EPYC).", "RPBE single point of the bulk crystal in our DFT code, with a search for lower electronic states (3 atoms): 7 s on 16 vCPUs (AMD EPYC).", "HSE06-D3(BJ) single point of the bulk crystal in our DFT code, with a search for lower electronic states (3 atoms): 12 s on one H100."]}